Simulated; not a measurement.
{"formula": "Nb6SnBi", "space_group": "Pm-3", "property": "relaxed structure and formation energy", "method": {"name": "r²SCAN", "program": "our DFT code", "known_error": "On alloys and other crystals with few anions or none in our tests, it missed measured formation enthalpies by 0.05 eV per atom and volumes by 1.5% on average. Its competing phases and elements may have used any of our builds. Put on one zero, their energies agreed within 0.13 meV per atom in nine of ten, but about one magnetic run in fifty ended in another state."}, "notes": ["A learned potential took the relaxation's first steps, and DFT finished it. No distortion of lower symmetry was looked for, except any that an order of spins or orbitals brings, so the crystal may be unstable against one.", "The values with spin–orbit coupling rest on a further run, with no atom moved. All the others leave it out. In our tests on six compounds, our DFT code and VASP differed by 0.01 eV per atom on average in the coupling's effect on the formation energy.", "The hull is built from a list of measured and predicted phases of these elements, in the same method. Most of those were relaxed by a learned potential and then loosely by DFT, which in a few left the potential's cell as it was.", "In our tests the cohesive energies of 22 transition metals missed by 0.4 eV per atom on average, and a compound carries its elements' errors in proportion.", "Without spin–orbit coupling, which lowers free atoms of Tl, Pb, Bi and Po, the cohesive energy is too high.", "The states at the Fermi level are averaged over about 0.1 eV.", "The formation energy is relative to bcc Nb, grey Sn and rhombohedral Bi.", "Our list of phases has no other structure of this formula, so none was compared.", "r²SCAN puts grey tin, the reference for Sn, about 0.1 eV per atom too far below white tin, the metal (against the real difference in Mehl et al., arXiv:2010.07168). So a metal's formation energy can be about 0.1 eV too high for each Sn atom, as our fit to measured intermetallics also finds, with a wide scatter. That changes its energy above the hull only where elemental Sn is a competing phase."], "values": {"formation_energy_eV_per_atom": -0.139, "energy_above_hull_meV_per_atom": 0, "cohesive_energy_eV_per_atom": 5.66, "band_gap_eV": 0.0, "states_at_fermi_level_per_eV_per_atom": 1.15, "unenhanced_sommerfeld_coefficient_mJ_per_K2_per_mol_of_atoms": 2.7, "density_g_per_cm3": 9.7, "volume_Å3_per_atom": 18.94, "magnetic_order": "none", "formation_energy_with_spin_orbit_eV_per_atom": -0.121, "band_gap_with_spin_orbit_eV": 0.0, "states_at_fermi_level_with_spin_orbit_per_eV_per_atom": 1.13, "dimensions_of_bonding": 3, "is_polar": false, "nearest_neighbours_Å": {"Nb–Nb": 2.63, "Nb–Sn": 2.97, "Nb–Bi": 2.99}, "neighbours": {"Nb": "10 Nb (1 at 2.63, 1 at 2.70 and 8 at 3.26 Å), 2 Sn at 2.97 Å and 2 Bi at 2.99 Å", "Sn": "12 Nb at 2.97 Å [icosahedron]", "Bi": "12 Nb at 2.99 Å [icosahedron]"}, "lowest_mixture_of_other_formulas": [{"formula": "Nb12Sn3Bi", "space_group": "Pmmm", "share_of_atoms": 0.667, "formation_energy_eV_per_atom": -0.182, "structure_is_by_analogy": true}, {"formula": "Nb3Bi", "space_group": "Pm-3n", "share_of_atoms": 0.333, "formation_energy_eV_per_atom": -0.047, "structure_is_from": "the Materials Project"}], "energy_above_that_mixture_meV_per_atom": -2}, "structure": {"cell": {"a": 5.331}, "sites": [["Nb", "6f", 0.2467, 0, 0.5], ["Sn", "1a", 0, 0, 0], ["Bi", "1b", 0.5, 0.5, 0.5]], "relaxed_in": "r²SCAN", "before_relaxation": {"source": "a guess, made by putting other elements into another crystal's structure, and relaxing or resizing it with learned potentials", "space_group": "Pm-3", "cell": {"a": 5.335}, "sites": [["Nb", "6f", 0.2474, 0, 0.5], ["Sn", "1a", 0, 0, 0], ["Bi", "1b", 0.5, 0.5, 0.5]]}}, "notes_on_the_results": {"notes": ["The relaxed crystal is itself among the listed phases, one built by analogy with a form of Nb₆SnSb.", "No lower state came from starting with parallel or opposed spins."]}, "run_times": {"relaxation_and_ground_state": ["The learned potential PET-MAD, first guess at the structure, which DFT may not use (8 atoms): 7 s on 4 vCPUs (AMD EPYC).", "Our DFT code, r²SCAN single point, 9 runs (8 atoms): from 6 s (250 k-points, light settings) to 21 s (250 k-points, spin-polarised, light settings) on 4 vCPUs (AMD EPYC), summing to 98 s.", "Our DFT code, r²SCAN single point, 3 runs (16 atoms, spin-polarised, light settings): from 8 s (5×5×5 k-mesh) to 14 s (128 k-points) on 16 vCPUs (AMD EPYC), summing to 30 s.", "Our DFT code, r²SCAN relaxation (8 atoms, 250 k-points, 5 steps): 11 s on 4 vCPUs (AMD EPYC).", "Our DFT code, r²SCAN single point with band energies (8 atoms, 432 k-points, bands at 98 k-points): 20 s on 4 vCPUs (AMD EPYC).", "Our DFT code, r²SCAN single point with density of states (8 atoms, 128 k-points, 1,024-point k-mesh for the density of states): 10 s on 4 vCPUs (AMD EPYC).", "Our DFT code, r²SCAN+SOC single point with density of states (8 atoms, 128 k-points, 1,024-point k-mesh for the density of states): 14 s on 16 vCPUs (AMD EPYC).", "Together these used 21 vCPU-minutes."]}}